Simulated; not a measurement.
{"formula": "BaBi2F8", "space_group": "C2/m", "property": "refractive index and optical absorption", "method": {"name": "r²SCAN with spin–orbit coupling, by independent particles, with the shift that would give HSE06's gap without the coupling, and without excitons, local fields or phonons", "program": "dft", "known_error": "In our tests it missed 15 measured gaps of compounds of Tl, Pb or Bi by 0.4 eV on average, mostly too low, and eight refractive indices were 4% too high."}, "notes": ["Each transition is smeared by 0.1 eV, which limits how well an onset is placed.", "The remaining notes are on the crystal's structure and ground state.", "Without spin–orbit coupling, the gap in r²SCAN of a compound of Pb, Bi or Po can be far wider than the real one, as it is in PbTe and Bi₂Te₃.", "With spin–orbit coupling a gap in r²SCAN is usually too narrow, so it needn't be nearer the real one than the gap without."], "values": {"refractive_index_at_long_wavelengths": 1.77, "electronic_permittivity": 3.14, "refractive_index_at_589_nm": 1.8, "refractive_index_at_589_nm_by_polarisation": {"at 50° from c": 1.79, "along b": 1.81, "at 40° from a": 1.81}, "birefringence_at_long_wavelengths": 0.021, "birefringence_at_589_nm": 0.022, "abbe_number": 34, "onset_of_direct_absorption_at_1_per_μm_eV": 5.07, "onset_above_band_gap_eV": 0.09, "onset_of_direct_absorption_at_10_per_μm_eV": 5.39, "direct_absorption_at_589_nm_per_μm": 0, "efficiency_of_an_ideal_solar_cell_0.5_μm_thick_by_direct_absorption_percent": 0.0}, "structure": {"cell": {"a": 7.189, "b": 10.806, "c": 4.374, "beta": 100.86}, "sites": [["Ba", "2a", 0, 0, 0], ["Bi", "4h", 0, 0.3235, 0.5], ["F", "4g", 0, 0.2511, 0], ["F", "4i", 0.3826, 0, 0.2082], ["F", "8j", 0.1857, 0.1365, 0.5649]], "relaxed_in": "r²SCAN", "starting_structure": "a calculated one, made by putting other elements into a structure from the Materials Project or the Crystallography Open Database and relaxing it with the learned potential PET-OMat"}, "ground_state": {"method": "r²SCAN", "program": "dft", "energy_above_hull_meV_per_atom": 4, "magnetic_order": "none"}, "notes_on_the_results": {"notes": ["Every transition is moved up by 0.85 eV, which without the coupling would make the least direct gap 5.81 eV, as in HSE06. The coupling narrows r²SCAN's least direct gap by 0.82 eV, to 4.14 eV, which the shift makes 5.00 eV. It narrows r²SCAN's band gap by 0.75 eV, and the same change turns the 5.73 eV in HSE06 into 4.98 eV.", "Some polarisation reaches 1 per μm at 5.03 eV, and at 5.12 eV all of them do, a spread of 0.09 eV. The first polarisation lies at 21° from c and the last along b, 90° apart.", "Up to 12 eV, the mean ε₂, smoothed, has peaks of 2.9 at 5.7 eV, 2.5 at 6.4 eV, 4.2 at 8.0 eV and 2.9 at 9.9 eV.", "Without the coupling, by the same functional and shift, absorption would reach 1 per μm at 6.21 eV, which is 0.48 eV above its band gap of 5.73 eV; the spread between polarisations would be 0.26 eV; the index at 589 nm would be 1.76; the Abbe number would be 43.9; a film's efficiency would be 0.0%."]}, "run_times": {"this_property": ["r²SCAN single point (11 atoms, 72 k-points): 7 s on 4 vCPUs (AMD EPYC).", "HSE06 single point with band energies (11 atoms, 36 k-points, bands at 6 k-points): 14 s on 16 vCPUs (AMD EPYC).", "r²SCAN+SOC single point with band energies (11 atoms, 72 k-points, with a search for the band edges over many further k-points): 17 s on 16 vCPUs (AMD EPYC).", "r²SCAN+SOC single point with independent-particle optics (11 atoms, 135 k-points, 3,645-point k-mesh for the optics, 82 empty bands): 22 min on 32 vCPUs (AMD EPYC).", "r²SCAN single point with independent-particle optics (11 atoms, 135 k-points, 3,645-point k-mesh for the optics, 41 empty bands): 2.9 min on 16 vCPUs (AMD EPYC).", "r²SCAN single point with independent-particle optics (11 atoms, 120 k-points, 41 empty bands): 4.5 min on 4 vCPUs (AMD EPYC).", "Together these used 13 vCPU-hours."]}}